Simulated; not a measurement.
{"formula": "ScCrTe4", "space_group": "Imma", "property": "altermagnetism and spin splitting", "method": {"name": "r²SCAN+rVV10", "program": "dft", "known_error": "Its classing of a given order agreed with a second analysis for all 137 antiferromagnets in our tests, so it is as sure as the calculated order and structure."}, "notes": ["The values leave out spin–orbit coupling.", "The remaining notes are on the crystal's structure and ground state.", "r²SCAN+rVV10 can give a metal moments that are too large, or that the real one lacks, and can choose the wrong order."], "caution": "The crystal's structure or ground state is in some doubt; see the notes after the results.", "structure": {"cell": {"a": 8.176, "b": 8.669, "c": 9.616}, "sites": [["Sc", "4a", 0, 0, 0], ["Cr", "4c", 0.25, 0.25, 0.25], ["Te", "8h", 0, 0.0458, 0.2935], ["Te", "8i", 0.2274, 0.25, 0.9655]], "relaxed_in": "r²SCAN+rVV10", "starting_structure": "a calculated one from the Alexandria database"}, "values": {"is_altermagnet": false, "largest_spin_moment_within_a_sphere_μB": 3.05, "best_other_order_less_best_altermagnet_meV_per_magnetic_atom": -60}, "ground_state": {"method": "r²SCAN+rVV10", "program": "dft", "energy_above_hull_meV_per_atom": 124, "magnetic_order": "antiferromagnetic", "kind_of_order_is_decided_in_this_method": false}, "notes_on_the_results": {"notes": ["In the calculated order, spins are parallel out to 4.09 Å, and opposed in all of the Cr–Cr pairs at 6.47 Å and in all at 7.66 Å. The real crystal's pattern can be another.", "It isn't an altermagnet, since a translation takes one spin's atoms to the other's, which makes the two spins' bands the same at every k-point. Of the orders that were searched, the best altermagnet lies 60 meV per Cr higher. That compares the best order of each sort on the structure and k-points of the search's rougher runs, and so leaves out what each gains by relaxing.", "The remaining notes are on the crystal's structure and ground state.", "The magnetic order is undecided, since the lowest states are too close to rank with confidence."]}}